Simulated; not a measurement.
{"material": "amorphous Hf₀.₈Ti₀.₂O₁.₇₁N₀.₁₉ on GaN", "family": "amorphous insulators on GaN and silicon carbide", "design": {"channel": "GaN", "host": "Hf", "guest": "Ti", "share": 0.2, "nitrogen": 0.1}, "what": "one periodic stack of amorphous Hf₀.₈Ti₀.₂O₁.₇₁N₀.₁₉ and GaN(0001), with two interfaces", "formula": "Ga120Hf29Ti7H18N128O69", "method": "Quenched from the melt with the learned potential PET-MAD, and partly relaxed in r²SCAN with the channel's inner planes held. The barriers use this stack's line-up, HSE06 edges for the channel, and dielectric-dependent PBE0 edges for the vibrating glass. The channel is two mirrored halves, whose backs are capped with hydrogen and face each other across a gap.", "check_against_measurements": {"summary": "Barriers for holes were compared with 18 photoemission values from three groups, mostly of simple oxides on GaN. A change of insulator within one group's values was 0.63 eV off, against 1.03 eV for predicting no change, but among the metal oxides alone it was hardly better than predicting no change. Barriers for electrons failed the same check (1.6 eV off, no better than no change), and oxynitrides, the interface's own dipole and the other properties are unchecked.", "properties": {"barrier for holes": {"bar": "missed, with an error in a change of 0.63 eV, where 0.5 was allowed and predicting no change gives 1.03", "least_change_taken_as_resolved": "0.65 eV"}}, "failed": {"barrier for electrons": "an error in a change of 1.63 eV, against a bar of 0.50 and 1.60 for predicting no change"}}, "known_limit": "Against 12 measured cases on GaN and SiC, ten of this method's conduction edges were within about 0.8 eV, as often high as low. MgO's was about 3 eV too low, and that of an oxide of Al and Ti 1.5 eV too high. So a change in the barrier for electrons between insulators was no better than predicting none.", "caveats": ["By our own rule, a cell is partly crystallised if its cations' strongest Bragg peak is over half a perfect crystal's. Glassy ones have 0.15 to 0.4 of it, and some lie between.", "The hybrid's gaps of these glasses can miss those of real films by about 2 eV either way. Silica's is 9.9 eV against a measured 8.9 (Afanas'ev and Stesmans, 2000), and MgO's barriers on GaN are 2.3 eV for holes and 0.1 for electrons, against a measured 1.2 and 2.8 (Supardan and colleagues, 2019)."], "against_photoemission": "This very pair wasn't compared. In the check's HfO₂ on GaN, the barrier for holes is 0.31 eV above the median of 2 series of measurements (whose values span 1.3 eV). Nitrogen moves the valence edge, and this design may miss by another amount.", "quench_ps": 13.8, "partly_crystallised": false, "strongest_bragg_peak_of_the_cations": 0.372, "barriers_ev": {"electrons": 0.883, "holes": 0.672}, "r2scan_gap_at_one_k_point_ev": 2.243, "largest_force_left_ev_angstrom": 0.103, "structure_from_learned_potential": {"lattice_angstrom": [[9.567, 5.524, 0.0], [-9.567, 5.524, 0.0], [0.0, 0.0, 44.27]], "sites_fractional": [["Ga", 0.9978, 0.5049, 0.6342], ["Ga", 0.164, 0.8349, 0.6324], ["Ga", 0.0037, 0.0058, 0.6355], ["Ga", 0.1733, 0.3364, 0.6331], ["Ga", 0.3309, 0.6655, 0.6313], ["Ga", 0.3333, 0.1667, 0.6323], ["Ga", 0.4996, 0.5074, 0.6343], ["Ga", 0.6684, 0.8395, 0.634], ["Ga", 0.5006, 0.9976, 0.6361], ["Ga", 0.6622, 0.333, 0.635], ["Ga", 0.8273, 0.6668, 0.6306], ["Ga", 0.8346, 0.1707, 0.6343], ["N", 0.1635, 0.6676, 0.6187], ["N", 0.3345, 0.9989, 0.6195], ["N", 0.1681, 0.1684, 0.6183], ["N", 0.3344, 0.5025, 0.6179], ["N", 0.4991, 0.8339, 0.6192], ["N", 0.5, 0.3389, 0.6203], ["N", 0.6638, 0.6712, 0.6182], ["N", 0.8377, 0.0062, 0.6198], ["N", 0.6647, 0.1669, 0.6202], ["N", 0.8285, 0.4983, 0.619], ["N", 0.9978, 0.8359, 0.6195], ["N", 0.0035, 0.3383, 0.6211], ["Ga", 0.1658, 0.6663, 0.5747], ["Ga", 0.3343, 0.9998, 0.5752], ["Ga", 0.1665, 0.1665, 0.5749], ["Ga", 0.3338, 0.5001, 0.5745], ["Ga", 0.5004, 0.834, 0.5752], ["Ga", 0.5005, 0.3347, 0.5755], ["Ga", 0.6655, 0.6672, 0.5746], ["Ga", 0.8345, 0.0009, 0.5756], ["Ga", 0.6661, 0.1663, 0.5758], ["Ga", 0.8324, 0.499, 0.575], ["Ga", 1.0, 0.8345, 0.575], ["Ga", 0.0005, 0.3339, 0.5758], ["N", 0.0, 0.5, 0.5607], ["N", 0.1667, 0.8333, 0.5607], ["N", 0.0, 0.0, 0.5607], ["N", 0.1667, 0.3333, 0.5607], ["N", 0.3333, 0.6667, 0.5607], ["N", 0.3333, 0.1667, 0.5607], ["N", 0.5, 0.5, 0.5607], ["N", 0.6667, 0.8333, 0.5607], ["N", 0.5, 0.0, 0.5607], ["N", 0.6667, 0.3333, 0.5607], ["N", 0.8333, 0.6667, 0.5607], ["N", 0.8333, 0.1667, 0.5607], ["Ga", 0.0, 0.5, 0.5164], ["Ga", 0.1667, 0.8333, 0.5164], ["Ga", 0.0, 0.0, 0.5164], ["Ga", 0.1667, 0.3333, 0.5164], ["Ga", 0.3333, 0.6667, 0.5164], ["Ga", 0.3333, 0.1667, 0.5164], ["Ga", 0.5, 0.5, 0.5164], ["Ga", 0.6667, 0.8333, 0.5164], ["Ga", 0.5, 0.0, 0.5164], ["Ga", 0.6667, 0.3333, 0.5164], ["Ga", 0.8333, 0.6667, 0.5164], ["Ga", 0.8333, 0.1667, 0.5164], ["N", 0.1667, 0.6667, 0.502], ["N", 0.3333, 1.0, 0.502], ["N", 0.1667, 0.1667, 0.502], ["N", 0.3333, 0.5, 0.502], ["N", 0.5, 0.8333, 0.502], ["N", 0.5, 0.3333, 0.502], ["N", 0.6667, 0.6667, 0.502], ["N", 0.8333, 1.0, 0.502], ["N", 0.6667, 0.1667, 0.502], ["N", 0.8333, 0.5, 0.502], ["N", 0.0, 0.8333, 0.502], ["N", 1.0, 0.3333, 0.502], ["Ga", 0.1667, 0.6667, 0.4578], ["Ga", 0.3333, 1.0, 0.4578], ["Ga", 0.1667, 0.1667, 0.4578], ["Ga", 0.3333, 0.5, 0.4578], ["Ga", 0.5, 0.8333, 0.4578], ["Ga", 0.5, 0.3333, 0.4578], ["Ga", 0.6667, 0.6667, 0.4578], ["Ga", 0.8333, 1.0, 0.4578], ["Ga", 0.6667, 0.1667, 0.4578], ["Ga", 0.8333, 0.5, 0.4578], ["Ga", 0.0, 0.8333, 0.4578], ["Ga", 1.0, 0.3333, 0.4578], ["N", 0.0, 0.5, 0.4433], ["N", 0.1667, 0.8333, 0.4433], ["N", 0.0, 0.0, 0.4433], ["N", 0.1667, 0.3333, 0.4433], ["N", 0.3333, 0.6667, 0.4433], ["N", 0.3333, 0.1667, 0.4433], ["N", 0.5, 0.5, 0.4433], ["N", 0.6667, 0.8333, 0.4433], ["N", 0.5, 0.0, 0.4433], ["N", 0.6667, 0.3333, 0.4433], ["N", 0.8333, 0.6667, 0.4433], ["N", 0.8333, 0.1667, 0.4433], ["Ga", 0.0, 0.5, 0.3991], ["Ga", 0.1667, 0.8333, 0.3991], ["Ga", 0.0, 0.0, 0.3991], ["Ga", 0.1667, 0.3333, 0.3991], ["Ga", 0.3333, 0.6667, 0.3991], ["Ga", 0.3333, 0.1667, 0.3991], ["Ga", 0.5, 0.5, 0.3991], ["Ga", 0.6667, 0.8333, 0.3991], ["Ga", 0.5, 0.0, 0.3991], ["Ga", 0.6667, 0.3333, 0.3991], ["Ga", 0.8333, 0.6667, 0.3991], ["Ga", 0.8333, 0.1667, 0.3991], ["N", 0.1667, 0.6667, 0.3847], ["N", 0.3333, 1.0, 0.3847], ["N", 0.1667, 0.1667, 0.3847], ["N", 0.3333, 0.5, 0.3847], ["N", 0.5, 0.8333, 0.3847], ["N", 0.5, 0.3333, 0.3847], ["N", 0.6667, 0.6667, 0.3847], ["N", 0.8333, 1.0, 0.3847], ["N", 0.6667, 0.1667, 0.3847], ["N", 0.8333, 0.5, 0.3847], ["N", 0.0, 0.8333, 0.3847], ["N", 1.0, 0.3333, 0.3847], ["H", 0.3333, 1.0, 0.3616], ["H", 0.1667, 0.1667, 0.3616], ["H", 0.3333, 0.5, 0.3616], ["H", 0.5, 0.8333, 0.3616], ["H", 0.6667, 0.6667, 0.3616], ["H", 0.6667, 0.1667, 0.3616], ["H", 0.8333, 0.5, 0.3616], ["H", 0.0, 0.8333, 0.3616], ["H", 1.0, 0.3333, 0.3616], ["Ga", 0.0007, 0.5004, 0.0011], ["Ga", 0.1667, 0.8319, 0.0004], ["Ga", 0.0015, 0.0001, 0.9985], ["Ga", 0.1723, 0.332, 0.0018], ["Ga", 0.3324, 0.6661, 0.0013], ["Ga", 0.3329, 0.1617, 0.9979], ["Ga", 0.5019, 0.4993, 0.0004], ["Ga", 0.6667, 0.8361, 0.9998], ["Ga", 0.5026, 0.0012, 0.0034], ["Ga", 0.6643, 0.3321, 0.0016], ["Ga", 0.8336, 0.6723, 0.0013], ["Ga", 0.8358, 0.1683, 0.0004], ["N", 0.1658, 0.6656, 0.015], ["N", 0.3336, 0.9982, 0.0151], ["N", 0.1685, 0.1633, 0.015], ["N", 0.336, 0.5019, 0.0149], ["N", 0.4998, 0.8318, 0.0152], ["N", 0.4978, 0.3297, 0.0148], ["N", 0.6661, 0.6689, 0.0144], ["N", 0.8339, 0.9998, 0.0144], ["N", 0.6708, 0.1699, 0.0155], ["N", 0.8327, 0.5018, 0.0138], ["N", 0.0005, 0.8341, 0.0148], ["N", 0.0048, 0.3368, 0.0147], ["Ga", 0.1667, 0.6669, 0.0589], ["Ga", 0.3328, 0.0003, 0.0588], ["Ga", 0.1671, 0.1655, 0.0585], ["Ga", 0.3338, 0.5002, 0.0588], ["Ga", 0.5003, 0.8327, 0.0591], ["Ga", 0.4989, 0.3322, 0.0586], ["Ga", 0.6663, 0.667, 0.0586], ["Ga", 0.8339, 0.9998, 0.0583], ["Ga", 0.668, 0.1676, 0.0593], ["Ga", 0.8334, 0.5004, 0.0586], ["Ga", 0.0004, 0.8341, 0.0587], ["Ga", 0.0008, 0.3338, 0.0588], ["N", 0.0, 0.5, 0.0731], ["N", 0.1667, 0.8333, 0.0731], ["N", 0.0, 0.0, 0.0731], ["N", 0.1667, 0.3333, 0.0731], ["N", 0.3333, 0.6667, 0.0731], ["N", 0.3333, 0.1667, 0.0731], ["N", 0.5, 0.5, 0.0731], ["N", 0.6667, 0.8333, 0.0731], ["N", 0.5, 0.0, 0.0731], ["N", 0.6667, 0.3333, 0.0731], ["N", 0.8333, 0.6667, 0.0731], ["N", 0.8333, 0.1667, 0.0731], ["Ga", 0.0, 0.5, 0.1173], ["Ga", 0.1667, 0.8333, 0.1173], ["Ga", 0.0, 0.0, 0.1173], ["Ga", 0.1667, 0.3333, 0.1173], ["Ga", 0.3333, 0.6667, 0.1173], ["Ga", 0.3333, 0.1667, 0.1173], ["Ga", 0.5, 0.5, 0.1173], ["Ga", 0.6667, 0.8333, 0.1173], ["Ga", 0.5, 0.0, 0.1173], ["Ga", 0.6667, 0.3333, 0.1173], ["Ga", 0.8333, 0.6667, 0.1173], ["Ga", 0.8333, 0.1667, 0.1173], ["N", 0.1667, 0.6667, 0.1318], ["N", 0.3333, 1.0, 0.1318], ["N", 0.1667, 0.1667, 0.1318], ["N", 0.3333, 0.5, 0.1318], ["N", 0.5, 0.8333, 0.1318], ["N", 0.5, 0.3333, 0.1318], ["N", 0.6667, 0.6667, 0.1318], ["N", 0.8333, 1.0, 0.1318], ["N", 0.6667, 0.1667, 0.1318], ["N", 0.8333, 0.5, 0.1318], ["N", 0.0, 0.8333, 0.1318], ["N", 1.0, 0.3333, 0.1318], ["Ga", 0.1667, 0.6667, 0.176], ["Ga", 0.3333, 1.0, 0.176], ["Ga", 0.1667, 0.1667, 0.176], ["Ga", 0.3333, 0.5, 0.176], ["Ga", 0.5, 0.8333, 0.176], ["Ga", 0.5, 0.3333, 0.176], ["Ga", 0.6667, 0.6667, 0.176], ["Ga", 0.8333, 1.0, 0.176], ["Ga", 0.6667, 0.1667, 0.176], ["Ga", 0.8333, 0.5, 0.176], ["Ga", 0.0, 0.8333, 0.176], ["Ga", 1.0, 0.3333, 0.176], ["N", 0.0, 0.5, 0.1905], ["N", 0.1667, 0.8333, 0.1905], ["N", 0.0, 0.0, 0.1905], ["N", 0.1667, 0.3333, 0.1905], ["N", 0.3333, 0.6667, 0.1905], ["N", 0.3333, 0.1667, 0.1905], ["N", 0.5, 0.5, 0.1905], ["N", 0.6667, 0.8333, 0.1905], ["N", 0.5, 0.0, 0.1905], ["N", 0.6667, 0.3333, 0.1905], ["N", 0.8333, 0.6667, 0.1905], ["N", 0.8333, 0.1667, 0.1905], ["Ga", 0.0, 0.5, 0.2347], ["Ga", 0.1667, 0.8333, 0.2347], ["Ga", 0.0, 0.0, 0.2347], ["Ga", 0.1667, 0.3333, 0.2347], ["Ga", 0.3333, 0.6667, 0.2347], ["Ga", 0.3333, 0.1667, 0.2347], ["Ga", 0.5, 0.5, 0.2347], ["Ga", 0.6667, 0.8333, 0.2347], ["Ga", 0.5, 0.0, 0.2347], ["Ga", 0.6667, 0.3333, 0.2347], ["Ga", 0.8333, 0.6667, 0.2347], ["Ga", 0.8333, 0.1667, 0.2347], ["N", 0.1667, 0.6667, 0.2491], ["N", 0.3333, 1.0, 0.2491], ["N", 0.1667, 0.1667, 0.2491], ["N", 0.3333, 0.5, 0.2491], ["N", 0.5, 0.8333, 0.2491], ["N", 0.5, 0.3333, 0.2491], ["N", 0.6667, 0.6667, 0.2491], ["N", 0.8333, 1.0, 0.2491], ["N", 0.6667, 0.1667, 0.2491], ["N", 0.8333, 0.5, 0.2491], ["N", 0.0, 0.8333, 0.2491], ["N", 1.0, 0.3333, 0.2491], ["H", 0.3333, 1.0, 0.2722], ["H", 0.1667, 0.1667, 0.2722], ["H", 0.3333, 0.5, 0.2722], ["H", 0.5, 0.8333, 0.2722], ["H", 0.6667, 0.6667, 0.2722], ["H", 0.6667, 0.1667, 0.2722], ["H", 0.8333, 0.5, 0.2722], ["H", 0.0, 0.8333, 0.2722], ["H", 1.0, 0.3333, 0.2722], ["O", 0.3038, 0.6445, 0.6732], ["Ti", 0.8081, 0.8011, 0.8275], ["O", 0.7926, 0.8065, 0.7854], ["Hf", 0.586, 0.6848, 0.7712], ["O", 0.7606, 0.6271, 0.8448], ["Hf", 0.9661, 0.6925, 0.7002], ["O", 0.6544, 0.6922, 0.9012], ["O", 0.8821, 0.5657, 0.7865], ["O", 0.399, 0.9568, 0.9134], ["O", 0.8847, 0.4849, 0.8432], ["O", 0.4785, 0.9799, 0.7877], ["O", 0.9027, 0.0998, 0.7277], ["Ti", 0.2617, 0.0424, 0.7574], ["O", 0.1006, 0.0447, 0.7415], ["O", 0.3405, 0.1562, 0.6739], ["O", 0.0927, 0.3904, 0.9117], ["Hf", 0.2938, 0.8366, 0.8739], ["Hf", 0.3134, 0.8148, 0.6975], ["O", 0.6739, 0.3385, 0.9582], ["O", 0.9704, 0.3878, 0.7381], ["O", 0.3252, 0.679, 0.9591], ["O", 0.1482, 0.613, 0.7841], ["N", 0.0031, 0.9981, 0.9558], ["O", 0.366, 0.4672, 0.9006], ["O", 0.5654, 0.5132, 0.7942], ["Ti", 0.8975, 0.954, 0.749], ["O", 0.8768, 0.0198, 0.9056], ["O", 0.6704, 0.2808, 0.7952], ["Hf", 0.3763, 0.1601, 0.8656], ["O", 0.3693, 0.1743, 0.7894], ["O", 0.2279, 0.3476, 0.6734], ["N", 0.3509, 0.9602, 0.732], ["O", 0.6279, 0.7745, 0.8367], ["O", 0.6881, 0.1831, 0.9058], ["O", 0.1596, 0.8295, 0.9592], ["Hf", 0.4924, 0.658, 0.8744], ["O", 0.5208, 0.3079, 0.8359], ["O", 0.112, 0.6945, 0.9006], ["O", 0.6539, 0.8361, 0.957], ["Ti", 0.5048, 0.1428, 0.8077], ["O", 0.8779, 0.7946, 0.7239], ["Hf", 0.3095, 0.8003, 0.7661], ["Ti", 0.9864, 0.55, 0.7572], ["O", 0.5982, 0.8927, 0.8946], ["O", 0.8425, 0.5198, 0.7259], ["O", 0.8283, 0.1875, 0.6769], ["O", 0.3651, 0.2048, 0.7284], ["Hf", 0.5301, 0.1577, 0.9325], ["O", 0.3928, 0.7548, 0.8501], ["Hf", 0.0114, 0.1822, 0.9364], ["Ti", 0.0587, 0.5358, 0.8234], ["Hf", 0.7504, 0.08, 0.8816], ["O", 0.5213, 0.5902, 0.7313], ["O", 0.0443, 0.0347, 0.6759], ["Ti", 0.8237, 0.5097, 0.9431], ["O", 0.9917, 0.5198, 0.9578], ["O", 0.2068, 0.3498, 0.7277], ["O", 0.1419, 0.4777, 0.8479], ["Hf", 0.1599, 0.9719, 0.9341], ["O", 0.6909, 0.8608, 0.7375], ["N", 0.7055, 0.0839, 0.836], ["N", 0.3394, 0.1469, 0.9549], ["O", 0.1255, 0.7115, 0.8439], ["Hf", 0.5327, 0.897, 0.8234], ["N", 0.4227, 0.0184, 0.8452], ["O", 0.1915, 0.3183, 0.9602], ["N", 0.6839, 0.8625, 0.6761], ["O", 0.2107, 0.9841, 0.8854], ["O", 0.8195, 0.6676, 0.9579], ["Hf", 0.1604, 0.5802, 0.9274], ["O", 0.6492, 0.3141, 0.6778], ["Hf", 0.7053, 0.0176, 0.704], ["O", 0.9754, 0.3478, 0.798], ["O", 0.8795, 0.9828, 0.8418], ["Hf", 0.3416, 0.5245, 0.7031], ["Hf", 0.9024, 0.1678, 0.8216], ["O", 0.9645, 0.5154, 0.6756], ["Hf", 0.0403, 0.0247, 0.8711], ["N", 0.4938, 0.9797, 0.6797], ["Hf", 0.9497, 0.6708, 0.8693], ["Hf", 0.4833, 0.1448, 0.704], ["Hf", 0.4881, 0.8451, 0.9343], ["Hf", 0.1979, 0.3595, 0.872], ["O", 0.2009, 0.8926, 0.7812], ["O", 0.9669, 0.8425, 0.9033], ["O", 0.8305, 0.5313, 0.9051], ["Hf", 0.6841, 0.7118, 0.6997], ["O", 0.8065, 0.6636, 0.6726], ["O", 0.9402, 0.0902, 0.783], ["O", 0.3418, 0.6939, 0.7291], ["O", 0.1483, 0.8101, 0.6751], ["O", 0.2165, 0.34, 0.7879], ["O", 0.6675, 0.1727, 0.7239], ["Hf", 0.7182, 0.4633, 0.8146], ["Hf", 0.0546, 0.2813, 0.7601], ["O", 0.9884, 0.8474, 0.8453], ["O", 0.1638, 0.182, 0.9064], ["Hf", 0.8014, 0.8187, 0.9289], ["O", 0.3868, 0.4894, 0.845], ["N", 0.2251, 0.2021, 0.848], ["Hf", 0.8245, 0.3501, 0.7021], ["O", 0.467, 0.2639, 0.9038], ["O", 0.3479, 0.6959, 0.903], ["O", 0.1057, 0.7051, 0.733], ["O", 0.8678, 0.187, 0.9602], ["O", 0.4968, 0.4791, 0.9598], ["Hf", 0.361, 0.3372, 0.934], ["O", 0.9776, 0.2103, 0.8649], ["Hf", 0.1964, 0.1787, 0.7002], ["O", 0.5071, 0.5514, 0.6759], ["O", 0.4623, 0.7491, 0.7869], ["O", 0.5315, 0.0112, 0.9621], ["Hf", 0.3656, 0.35, 0.8124]]}, "structure_after_r2scan": {"lattice_angstrom": [[9.567, 5.524, 0.0], [-9.567, 5.524, 0.0], [0.0, 0.0, 44.27]], "sites_fractional": [["Ga", 0.9986, 0.5043, 0.6341], ["Ga", 0.1642, 0.8345, 0.6322], ["Ga", 0.0039, 0.0057, 0.6353], ["Ga", 0.1746, 0.336, 0.633], ["Ga", 0.3316, 0.6653, 0.6312], ["Ga", 0.3337, 0.1665, 0.6323], ["Ga", 0.5001, 0.507, 0.6343], ["Ga", 0.6686, 0.839, 0.634], ["Ga", 0.5007, 0.9974, 0.636], ["Ga", 0.6631, 0.3328, 0.6349], ["Ga", 0.828, 0.6664, 0.6306], ["Ga", 0.8354, 0.1703, 0.6342], ["N", 0.1641, 0.6674, 0.6186], ["N", 0.3345, 0.9986, 0.6193], ["N", 0.1689, 0.1682, 0.6182], ["N", 0.3353, 0.5025, 0.6177], ["N", 0.4995, 0.8336, 0.619], ["N", 0.5006, 0.3387, 0.6202], ["N", 0.6646, 0.6708, 0.6182], ["N", 0.838, 0.006, 0.6196], ["N", 0.6656, 0.1669, 0.6201], ["N", 0.8292, 0.4982, 0.619], ["N", 0.9982, 0.8356, 0.6194], ["N", 0.0045, 0.338, 0.621], ["Ga", 0.166, 0.6665, 0.5748], ["Ga", 0.3343, 0.9997, 0.5753], ["Ga", 0.1666, 0.1666, 0.5749], ["Ga", 0.3339, 0.5001, 0.5745], ["Ga", 0.5005, 0.8341, 0.5752], ["Ga", 0.5006, 0.3348, 0.5757], ["Ga", 0.6655, 0.6673, 0.5748], ["Ga", 0.8344, 0.0009, 0.5756], ["Ga", 0.6661, 0.1663, 0.5758], ["Ga", 0.8324, 0.499, 0.5751], ["Ga", 0.0, 0.8346, 0.5751], ["Ga", 0.0007, 0.3339, 0.5759], ["N", 0.0, 0.5, 0.5607], ["N", 0.1667, 0.8333, 0.5607], ["N", 0.0, 0.0, 0.5607], ["N", 0.1667, 0.3333, 0.5607], ["N", 0.3333, 0.6667, 0.5607], ["N", 0.3333, 0.1667, 0.5607], ["N", 0.5, 0.5, 0.5607], ["N", 0.6667, 0.8333, 0.5607], ["N", 0.5, 0.0, 0.5607], ["N", 0.6667, 0.3333, 0.5607], ["N", 0.8333, 0.6667, 0.5607], ["N", 0.8333, 0.1667, 0.5607], ["Ga", 0.0, 0.5, 0.5164], ["Ga", 0.1667, 0.8333, 0.5164], ["Ga", 0.0, 0.0, 0.5164], ["Ga", 0.1667, 0.3333, 0.5164], ["Ga", 0.3333, 0.6667, 0.5164], ["Ga", 0.3333, 0.1667, 0.5164], ["Ga", 0.5, 0.5, 0.5164], ["Ga", 0.6667, 0.8333, 0.5164], ["Ga", 0.5, 0.0, 0.5164], ["Ga", 0.6667, 0.3333, 0.5164], ["Ga", 0.8333, 0.6667, 0.5164], ["Ga", 0.8333, 0.1667, 0.5164], ["N", 0.1667, 0.6667, 0.502], ["N", 0.3333, 1.0, 0.502], ["N", 0.1667, 0.1667, 0.502], ["N", 0.3333, 0.5, 0.502], ["N", 0.5, 0.8333, 0.502], ["N", 0.5, 0.3333, 0.502], ["N", 0.6667, 0.6667, 0.502], ["N", 0.8333, 1.0, 0.502], ["N", 0.6667, 0.1667, 0.502], ["N", 0.8333, 0.5, 0.502], ["N", 0.0, 0.8333, 0.502], ["N", 1.0, 0.3333, 0.502], ["Ga", 0.1667, 0.6667, 0.4578], ["Ga", 0.3333, 1.0, 0.4578], ["Ga", 0.1667, 0.1667, 0.4578], ["Ga", 0.3333, 0.5, 0.4578], ["Ga", 0.5, 0.8333, 0.4578], ["Ga", 0.5, 0.3333, 0.4578], ["Ga", 0.6667, 0.6667, 0.4578], ["Ga", 0.8333, 1.0, 0.4578], ["Ga", 0.6667, 0.1667, 0.4578], ["Ga", 0.8333, 0.5, 0.4578], ["Ga", 0.0, 0.8333, 0.4578], ["Ga", 1.0, 0.3333, 0.4578], ["N", 0.0, 0.5, 0.4433], ["N", 0.1667, 0.8333, 0.4433], ["N", 0.0, 0.0, 0.4433], ["N", 0.1667, 0.3333, 0.4433], ["N", 0.3333, 0.6667, 0.4433], ["N", 0.3333, 0.1667, 0.4433], ["N", 0.5, 0.5, 0.4433], ["N", 0.6667, 0.8333, 0.4433], ["N", 0.5, 0.0, 0.4433], ["N", 0.6667, 0.3333, 0.4433], ["N", 0.8333, 0.6667, 0.4433], ["N", 0.8333, 0.1667, 0.4433], ["Ga", 0.0, 0.5, 0.3991], ["Ga", 0.1667, 0.8333, 0.3991], ["Ga", 0.0, 0.0, 0.3991], ["Ga", 0.1667, 0.3333, 0.3991], ["Ga", 0.3333, 0.6667, 0.3991], ["Ga", 0.3333, 0.1667, 0.3991], ["Ga", 0.5, 0.5, 0.3991], ["Ga", 0.6667, 0.8333, 0.3991], ["Ga", 0.5, 0.0, 0.3991], ["Ga", 0.6667, 0.3333, 0.3991], ["Ga", 0.8333, 0.6667, 0.3991], ["Ga", 0.8333, 0.1667, 0.3991], ["N", 0.1667, 0.6667, 0.3847], ["N", 0.3333, 1.0, 0.3847], ["N", 0.1667, 0.1667, 0.3847], ["N", 0.3333, 0.5, 0.3847], ["N", 0.5, 0.8333, 0.3847], ["N", 0.5, 0.3333, 0.3847], ["N", 0.6667, 0.6667, 0.3847], ["N", 0.8333, 1.0, 0.3847], ["N", 0.6667, 0.1667, 0.3847], ["N", 0.8333, 0.5, 0.3847], ["N", 0.0, 0.8333, 0.3847], ["N", 1.0, 0.3333, 0.3847], ["H", 0.3333, 1.0, 0.3616], ["H", 0.1667, 0.1667, 0.3616], ["H", 0.3333, 0.5, 0.3616], ["H", 0.5, 0.8333, 0.3616], ["H", 0.6667, 0.6667, 0.3616], ["H", 0.6667, 0.1667, 0.3616], ["H", 0.8333, 0.5, 0.3616], ["H", 0.0, 0.8333, 0.3616], ["H", 1.0, 0.3333, 0.3616], ["Ga", 1.0, 0.4996, 0.0008], ["Ga", 0.166, 0.8311, 0.0003], ["Ga", 0.0007, 0.9989, 0.9981], ["Ga", 0.1714, 0.3306, 0.0014], ["Ga", 0.3314, 0.6652, 0.0011], ["Ga", 0.3317, 0.1599, 0.9977], ["Ga", 0.5006, 0.4976, 1.0], ["Ga", 0.6657, 0.8346, 0.9994], ["Ga", 0.502, 0.9999, 0.0031], ["Ga", 0.6634, 0.3306, 0.0015], ["Ga", 0.8329, 0.671, 0.0011], ["Ga", 0.835, 0.1668, 0.0001], ["N", 0.1649, 0.6646, 0.0149], ["N", 0.3333, 0.9968, 0.015], ["N", 0.1677, 0.1625, 0.0148], ["N", 0.3351, 0.5007, 0.0146], ["N", 0.4994, 0.8307, 0.015], ["N", 0.4972, 0.3287, 0.0147], ["N", 0.6652, 0.6675, 0.0142], ["N", 0.8329, 0.9984, 0.0142], ["N", 0.6702, 0.1687, 0.0153], ["N", 0.832, 0.5007, 0.0137], ["N", 0.9997, 0.8329, 0.0148], ["N", 0.0042, 0.3357, 0.0144], ["Ga", 0.1665, 0.6669, 0.0588], ["Ga", 0.3328, 0.0003, 0.0587], ["Ga", 0.1669, 0.1653, 0.0583], ["Ga", 0.3336, 0.5, 0.0587], ["Ga", 0.5003, 0.8327, 0.059], ["Ga", 0.4986, 0.332, 0.0585], ["Ga", 0.6662, 0.667, 0.0584], ["Ga", 0.8338, 0.9996, 0.0581], ["Ga", 0.6678, 0.1674, 0.0591], ["Ga", 0.8332, 0.5004, 0.0586], ["Ga", 0.0002, 0.8341, 0.0585], ["Ga", 0.0009, 0.3337, 0.0586], ["N", 0.0, 0.5, 0.0731], ["N", 0.1667, 0.8333, 0.0731], ["N", 0.0, 0.0, 0.0731], ["N", 0.1667, 0.3333, 0.0731], ["N", 0.3333, 0.6667, 0.0731], ["N", 0.3333, 0.1667, 0.0731], ["N", 0.5, 0.5, 0.0731], ["N", 0.6667, 0.8333, 0.0731], ["N", 0.5, 0.0, 0.0731], ["N", 0.6667, 0.3333, 0.0731], ["N", 0.8333, 0.6667, 0.0731], ["N", 0.8333, 0.1667, 0.0731], ["Ga", 0.0, 0.5, 0.1173], ["Ga", 0.1667, 0.8333, 0.1173], ["Ga", 0.0, 0.0, 0.1173], ["Ga", 0.1667, 0.3333, 0.1173], ["Ga", 0.3333, 0.6667, 0.1173], ["Ga", 0.3333, 0.1667, 0.1173], ["Ga", 0.5, 0.5, 0.1173], ["Ga", 0.6667, 0.8333, 0.1173], ["Ga", 0.5, 0.0, 0.1173], ["Ga", 0.6667, 0.3333, 0.1173], ["Ga", 0.8333, 0.6667, 0.1173], ["Ga", 0.8333, 0.1667, 0.1173], ["N", 0.1667, 0.6667, 0.1318], ["N", 0.3333, 1.0, 0.1318], ["N", 0.1667, 0.1667, 0.1318], ["N", 0.3333, 0.5, 0.1318], ["N", 0.5, 0.8333, 0.1318], ["N", 0.5, 0.3333, 0.1318], ["N", 0.6667, 0.6667, 0.1318], ["N", 0.8333, 1.0, 0.1318], ["N", 0.6667, 0.1667, 0.1318], ["N", 0.8333, 0.5, 0.1318], ["N", 0.0, 0.8333, 0.1318], ["N", 1.0, 0.3333, 0.1318], ["Ga", 0.1667, 0.6667, 0.176], ["Ga", 0.3333, 1.0, 0.176], ["Ga", 0.1667, 0.1667, 0.176], ["Ga", 0.3333, 0.5, 0.176], ["Ga", 0.5, 0.8333, 0.176], ["Ga", 0.5, 0.3333, 0.176], ["Ga", 0.6667, 0.6667, 0.176], ["Ga", 0.8333, 1.0, 0.176], ["Ga", 0.6667, 0.1667, 0.176], ["Ga", 0.8333, 0.5, 0.176], ["Ga", 0.0, 0.8333, 0.176], ["Ga", 1.0, 0.3333, 0.176], ["N", 0.0, 0.5, 0.1905], ["N", 0.1667, 0.8333, 0.1905], ["N", 0.0, 0.0, 0.1905], ["N", 0.1667, 0.3333, 0.1905], ["N", 0.3333, 0.6667, 0.1905], ["N", 0.3333, 0.1667, 0.1905], ["N", 0.5, 0.5, 0.1905], ["N", 0.6667, 0.8333, 0.1905], ["N", 0.5, 0.0, 0.1905], ["N", 0.6667, 0.3333, 0.1905], ["N", 0.8333, 0.6667, 0.1905], ["N", 0.8333, 0.1667, 0.1905], ["Ga", 0.0, 0.5, 0.2347], ["Ga", 0.1667, 0.8333, 0.2347], ["Ga", 0.0, 0.0, 0.2347], ["Ga", 0.1667, 0.3333, 0.2347], ["Ga", 0.3333, 0.6667, 0.2347], ["Ga", 0.3333, 0.1667, 0.2347], ["Ga", 0.5, 0.5, 0.2347], ["Ga", 0.6667, 0.8333, 0.2347], ["Ga", 0.5, 0.0, 0.2347], ["Ga", 0.6667, 0.3333, 0.2347], ["Ga", 0.8333, 0.6667, 0.2347], ["Ga", 0.8333, 0.1667, 0.2347], ["N", 0.1667, 0.6667, 0.2491], ["N", 0.3333, 1.0, 0.2491], ["N", 0.1667, 0.1667, 0.2491], ["N", 0.3333, 0.5, 0.2491], ["N", 0.5, 0.8333, 0.2491], ["N", 0.5, 0.3333, 0.2491], ["N", 0.6667, 0.6667, 0.2491], ["N", 0.8333, 1.0, 0.2491], ["N", 0.6667, 0.1667, 0.2491], ["N", 0.8333, 0.5, 0.2491], ["N", 0.0, 0.8333, 0.2491], ["N", 1.0, 0.3333, 0.2491], ["H", 0.3333, 1.0, 0.2722], ["H", 0.1667, 0.1667, 0.2722], ["H", 0.3333, 0.5, 0.2722], ["H", 0.5, 0.8333, 0.2722], ["H", 0.6667, 0.6667, 0.2722], ["H", 0.6667, 0.1667, 0.2722], ["H", 0.8333, 0.5, 0.2722], ["H", 0.0, 0.8333, 0.2722], ["H", 1.0, 0.3333, 0.2722], ["O", 0.3061, 0.6446, 0.6728], ["Ti", 0.8065, 0.7965, 0.8274], ["O", 0.7931, 0.8019, 0.7852], ["Hf", 0.5866, 0.6807, 0.7715], ["O", 0.7594, 0.6216, 0.8444], ["Hf", 0.9668, 0.6905, 0.7004], ["O", 0.6543, 0.6914, 0.9002], ["O", 0.8804, 0.5593, 0.7865], ["O", 0.3973, 0.9528, 0.9135], ["O", 0.8825, 0.4787, 0.843], ["O", 0.4761, 0.9753, 0.7876], ["O", 0.9046, 0.1005, 0.7277], ["Ti", 0.2612, 0.0397, 0.7569], ["O", 0.1007, 0.0435, 0.7407], ["O", 0.3406, 0.1546, 0.6736], ["O", 0.0911, 0.3877, 0.9112], ["Hf", 0.2928, 0.832, 0.8736], ["Hf", 0.3133, 0.8131, 0.6972], ["O", 0.6723, 0.3345, 0.9582], ["O", 0.9721, 0.3868, 0.7374], ["O", 0.3231, 0.6771, 0.959], ["O", 0.148, 0.609, 0.7837], ["N", 0.0022, 0.9954, 0.9553], ["O", 0.3649, 0.4635, 0.9], ["O", 0.5646, 0.5075, 0.7937], ["Ti", 0.898, 0.9521, 0.749], ["O", 0.8745, 0.0151, 0.9052], ["O", 0.6693, 0.2761, 0.7949], ["Hf", 0.3761, 0.1563, 0.8656], ["O", 0.3693, 0.1701, 0.789], ["O", 0.233, 0.3481, 0.6729], ["N", 0.3482, 0.9587, 0.7315], ["O", 0.626, 0.7688, 0.8361], ["O", 0.6838, 0.178, 0.905], ["O", 0.1568, 0.827, 0.9592], ["Hf", 0.4895, 0.6531, 0.8739], ["O", 0.5192, 0.3023, 0.8358], ["O", 0.1095, 0.6894, 0.9004], ["O", 0.6523, 0.8321, 0.9566], ["Ti", 0.5037, 0.1384, 0.8076], ["O", 0.8799, 0.7932, 0.7238], ["Hf", 0.3081, 0.7969, 0.7659], ["Ti", 0.9861, 0.5464, 0.7571], ["O", 0.5938, 0.8885, 0.8939], ["O", 0.8425, 0.5176, 0.7256], ["O", 0.8301, 0.1863, 0.6766], ["O", 0.3653, 0.2041, 0.7283], ["Hf", 0.5289, 0.1539, 0.9324], ["O", 0.3899, 0.7492, 0.8496], ["Hf", 0.0093, 0.1792, 0.9359], ["Ti", 0.0564, 0.532, 0.823], ["Hf", 0.748, 0.0751, 0.8814], ["O", 0.5226, 0.5901, 0.7312], ["O", 0.0449, 0.0369, 0.6754], ["Ti", 0.8213, 0.5062, 0.9431], ["O", 0.9899, 0.5169, 0.9576], ["O", 0.2051, 0.3493, 0.7269], ["O", 0.14, 0.472, 0.8471], ["Hf", 0.1589, 0.968, 0.9335], ["O", 0.6939, 0.86, 0.7371], ["N", 0.7054, 0.0792, 0.8355], ["N", 0.3371, 0.1435, 0.9547], ["O", 0.1224, 0.706, 0.8438], ["Hf", 0.5307, 0.8931, 0.8233], ["N", 0.4209, 0.0126, 0.845], ["O", 0.1893, 0.3156, 0.9598], ["N", 0.686, 0.8633, 0.676], ["O", 0.2103, 0.98, 0.8849], ["O", 0.8174, 0.6643, 0.9578], ["Hf", 0.1587, 0.5769, 0.9271], ["O", 0.6506, 0.3135, 0.6774], ["Hf", 0.707, 0.0171, 0.7043], ["O", 0.9744, 0.343, 0.797], ["O", 0.8804, 0.9794, 0.8407], ["Hf", 0.3439, 0.5252, 0.7032], ["Hf", 0.9025, 0.1642, 0.8214], ["O", 0.9648, 0.5127, 0.6752], ["Hf", 0.0393, 0.0201, 0.8705], ["N", 0.493, 0.9793, 0.6793], ["Hf", 0.9468, 0.6649, 0.8692], ["Hf", 0.4831, 0.1441, 0.704], ["Hf", 0.4862, 0.8412, 0.934], ["Hf", 0.1964, 0.355, 0.8715], ["O", 0.1982, 0.888, 0.7804], ["O", 0.9652, 0.8376, 0.9033], ["O", 0.826, 0.5252, 0.905], ["Hf", 0.6861, 0.7122, 0.6998], ["O", 0.8086, 0.6645, 0.6724], ["O", 0.9404, 0.0867, 0.7826], ["O", 0.3439, 0.6944, 0.7287], ["O", 0.1479, 0.8076, 0.6747], ["O", 0.2173, 0.3357, 0.787], ["O", 0.6682, 0.1716, 0.7234], ["Hf", 0.7161, 0.4567, 0.8146], ["Hf", 0.0535, 0.278, 0.7597], ["O", 0.9861, 0.8414, 0.8454], ["O", 0.162, 0.1782, 0.9062], ["Hf", 0.8002, 0.8151, 0.9284], ["O", 0.3849, 0.4847, 0.8443], ["N", 0.2233, 0.1965, 0.8474], ["Hf", 0.8255, 0.3483, 0.7021], ["O", 0.465, 0.2593, 0.9039], ["O", 0.3458, 0.6913, 0.9028], ["O", 0.1069, 0.7008, 0.7325], ["O", 0.8665, 0.1835, 0.9599], ["O", 0.4946, 0.4755, 0.9594], ["Hf", 0.3589, 0.3337, 0.9336], ["O", 0.9764, 0.205, 0.8646], ["Hf", 0.1972, 0.1783, 0.7001], ["O", 0.5095, 0.5529, 0.6756], ["O", 0.4632, 0.7461, 0.7863], ["O", 0.5308, 0.0079, 0.9619], ["Hf", 0.3643, 0.345, 0.8119]]}, "definitions": "The barrier for holes is the channel's valence edge less the insulator's, and that for electrons is the insulator's conduction edge less the channel's. By our own rule, the glass's valence edge passes over one filled level for every 20 anions, which in oxides usually puts it 0.2 to 0.7 eV under the highest, and with nitrogen can put it further. Its conduction edge passes over up to as many empty levels that are spread over fewer than ten atoms.", "run_times": ["r²SCAN and HSE06 on the channel's crystal (4 atoms): 11 s on 16 vCPUs (Intel Xeon).", "melt, quench and vibrations of the glass with PET-MAD, 6 runs (102 atoms): 1,681 to 1,885 s each on 4 vCPUs (AMD EPYC).", "r²SCAN relaxation of the glass in the DFT code, 6 runs (102 atoms): 253 to 744 s each on 16 vCPUs (AMD EPYC, Intel Xeon).", "levels of the glass in the DFT code, once with HSE06 and twice with dielectric-dependent PBE0, 6 runs (102 atoms): 489 to 1,122 s each on 16 vCPUs (AMD EPYC, Intel Xeon).", "melt and quench of the insulator on the channel with PET-MAD, 10 runs (281 atoms): 656 to 2,277 s each on 16 vCPUs (AMD EPYC, Intel Xeon).", "r²SCAN relaxation of the stack in the DFT code, 10 runs (371 atoms): 408 to 993 s each on 16 vCPUs (AMD EPYC, Intel Xeon)."]}